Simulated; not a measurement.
{"formula": "K2CaCdAs2", "space_group": "P-4m2", "property": "orbital make-up of the electronic states", "method": {"name": "r²SCAN+rVV10, with Löwdin's projections of the states", "program": "our DFT code", "known_error": "In our tests on 61 crystals, our DFT code and VASP agreed within 0.05 eV on a centre and 1 point on a share nine times in ten, but another choice of orbitals often changes a share by 10 to 60% of itself, and typically moves a centre by 0.1 eV, or by 0.3 for an early metal's d and 0.7 for a metal's p."}, "notes": ["Our DFT code projects the states on free atoms' orbitals, made orthogonal by Löwdin's method, and our own script averages over energy, so counts and shares are approximate.", "A shell's centre is the mean energy of the middle 80% of its filled states, over all its element's atoms, and its marks are the means around their 10% and 90% points. Its count includes its share of the bonds, so a formally empty shell has one too.", "In our tests against measurement (in arXiv:1505.05245 and arXiv:2007.11150), r²SCAN put the d states of Zn and Cd 1.6 to 3.2 eV too high.", "Energies are from the valence-band top, and states are counted down to −17 eV. A shell may have gaps between its marks, so its centre is a mean and needn't be a level. Weight in a distant band can pull a mark far out, and the centre too.", "The shares of the highest filled and the lowest empty state are means over any states that are degenerate with them. Those within 0.3 eV can differ, since a flatter band nearby can outweigh that state.", "The empty d shell of Ca is projected on for the shares, and not for the counts.", "The d shell of Ca is wide enough to take in part of the neighbours' states, so its weight in the filled states can be too high."], "caution": "Some of these results are doubtful; see the notes after them.", "structure": {"cell": {"a": 4.722, "c": 7.823}, "sites": [["K", "2g", 0, 0.5, 0.3606], ["Ca", "1a", 0, 0, 0], ["Cd", "1b", 0.5, 0.5, 0], ["As", "2g", 0, 0.5, 0.7934]], "relaxed_in": "r²SCAN+rVV10", "starting_structure": "a calculated one from the Open Quantum Materials Database"}, "values": {"filled_shells": {"K 3p": {"electrons_per_atom": 6.0, "centre_eV": -14.23, "lower_mark_eV": -14.3, "upper_mark_eV": -14.1}, "Cd 4d": {"electrons_per_atom": 10.0, "centre_eV": -8.08, "lower_mark_eV": -8.6, "upper_mark_eV": -7.7}, "As 4s": {"electrons_per_atom": 1.8, "centre_eV": -9.28, "lower_mark_eV": -9.7, "upper_mark_eV": -6.8}, "As 4p": {"electrons_per_atom": 4.8, "centre_eV": -0.92, "lower_mark_eV": -2.7, "upper_mark_eV": -0.2}}, "shares_within_0.3_eV_of_the_valence_band_top_percent": {"As 4p": 83, "Ca 3d": 12, "Cd 4d": 1, "the rest": 4}, "shares_within_0.3_eV_of_the_conduction_band_bottom_percent": {"As 4s": 21, "As 4p": 18, "Ca 3d": 2, "the rest": 59}, "shares_of_the_highest_filled_state_percent": {"As 4p": 79, "Ca 3d": 17, "Cd 4d": 2, "the rest": 2}, "shares_of_the_lowest_empty_state_percent": {"As 4s": 24, "As 4p": 11, "the rest": 65}}, "ground_state": {"method": "r²SCAN+rVV10", "program": "our DFT code", "energy_above_hull_meV_per_atom": 0, "magnetic_order": "none"}, "notes_on_the_results": {"notes": ["The highest energy at which K 3p holds most of the states is −14.13 eV, and the next band begins 4.25 eV above that.", "At the conduction-band bottom the band is so light that few k-points lie near it, so the shares within 0.3 eV of it may be off by 10 points.", "The rest of the states lies in shells that aren't named, such as most elements' outer s, or in no orbital, as between the atoms. At the conduction-band bottom it is so large that the named shells are a poor description. Most metals' empty p shells aren't projected on, so their neighbours' counts and shares take in part of that weight.", "The remaining notes are on the crystal's structure and ground state.", "At its size, the gap in r²SCAN+rVV10 is typically 20 to 40% too narrow, by our tests, and can be under half the real one."]}, "run_times": {"this_property": ["Our DFT code, r²SCAN+rVV10 single point with density of states, 2 runs (6 atoms, 144 k-points, 1,008-point k-mesh for the density of states): 21 to 26 s each on 16 vCPUs (Intel Xeon).", "Of these, the runs added for the analysis of the shells (methods run: r²SCAN+rVV10) used 6.9 vCPU-minutes.", "Of these, the runs added for the analysis of the band edges (methods run: r²SCAN+rVV10) used 5.6 vCPU-minutes.", "A calculation may also rest on runs that weren't added for it."]}}